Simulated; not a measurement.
{"formula": "LiNbO3", "space_group": "R3c", "property": "a dopant's or impurity's charge states, levels and formation energy", "of": {"defect": "Au on Li's site"}, "series": ["Guests on Li's site in LiNbO3 (R3c)", "Au on Li's site in different crystals"], "results": {"r²SCAN": {"method": {"name": "r²SCAN supercell at one k-point, searched from several starting structures in PBEsol, corrected for its size, and set against HSE06's band edges, with the energies of the states that are stable or nearly so from a larger supercell of 190 atoms", "program": "VASP 6.6.1 for the supercells and the alignment of the band edges, and our DFT code for the host's permittivities, gap in HSE06 and competing phases, with our own scripts for the search, the relaxations and the size correction", "known_error": "As it's run here, against 33 measured levels of 4d and 5d metals on a site (21 in Si or Ge), this method was 0.18 eV off on average, or 14% of the gap (35% at worst), and mostly too high, where guessing mid-gap is 26% off. Any that it didn't find in the gap (5) count as at its edge. That passed our mark. The tests of the method as it's run here weren't blind: the calculation, and our rules for which values count, were refined after results on those cases had been seen, though nothing was fitted to them. Formation energies were checked only for 8 interstitial 3d metals in Si, and were 0.43 eV (16%) from measured ones on average, and mostly too low.", "formation_energies": "They are VASP's, all lowered by 0.15 eV, which is our DFT code's difference from it on single points at a charge of 0, each with its own elements. That is because VASP's PAW files here are lighter."}, "values": {"host_band_gap_in_HSE06_eV": 5.03, "stable_charges": [4, 2, 0], "further_charges_may_be_stable": true, "transition_levels": [{"charges": "+4/+2", "above_valence_band_eV": 2.0, "below_conduction_band_eV": 3.03}, {"charges": "+2/0", "above_valence_band_eV": 2.46, "below_conduction_band_eV": 2.58}], "formation_energy_with_fermi_level_at_valence_band_top_eV": {"+4": -6.34, "+3": -4.33, "+2": -2.34, "+1": 0.27, "0": 2.57}, "formation_energy_with_fermi_level_in_mid_gap_eV": 2.57, "growth_for_these_energies": {"favours_the_defect": "most", "chemical_potentials_from_elements_at_0_K_eV": {"Au": 0.0, "Li": -3.24}, "in_equilibrium_with": ["elemental Au", "O₂ gas at 1000 K and 1 bar", "solid LiNb₃O₈ from the Materials Project"]}, "capture_of_a_carrier": {"charge_before": 1, "captures": "hole", "zero_phonon_line_eV": 2.61, "relaxation_energy_eV": 1.19, "mean_phonon_energy_meV": 52, "huang_rhys_factor": 22.9, "classical_barrier_to_nonradiative_capture_eV": 0.42, "emission_peak_if_radiative_eV": 1.42, "emission_width_at_300_K_eV": 0.67}}, "bader_charges": {"method": "Bader's partition of r²SCAN's density in our DFT code, on VASP's structures and spins, in units of e. They are usually much smaller than formal charges.", "by_the_cell's_charge": {"+4": {"guest": 1.72, "atom_that_it_replaces": 0.91, "nearest_neighbours": [{"element": "O", "count": 6, "mean_charge": -1.08, "in_the_perfect_crystal": -1.26}]}, "+2": {"guest": 1.23, "atom_that_it_replaces": 0.91, "nearest_neighbours": [{"element": "O", "count": 5, "mean_charge": -1.15, "in_the_perfect_crystal": -1.26}]}, "0": {"guest": 0.54, "atom_that_it_replaces": 0.91, "nearest_neighbours": [{"element": "O", "count": 3, "mean_charge": -1.18, "in_the_perfect_crystal": -1.26}]}}}, "second_code": {"method": "Our DFT code repeated the stable states in r²SCAN as single points on VASP's structures and spins, with its own PAW files and its own energies of the elements. It then searched each for a lower electronic state, with the spin free and the atoms held. The structures, the band edges, any change in a larger supercell and any hydrogen-like estimate are taken from the first calculation, so those aren't checked.", "levels_above_valence_band": {"(+4/+2)": {"VASP_eV": 2.0, "dft_eV": 2.01, "difference_as_percent_of_the_gap": 0.2}, "(+2/0)": {"VASP_eV": 2.46, "dft_eV": 2.48, "difference_as_percent_of_the_gap": 0.5}}, "formation_energy_from_the_elements_in_mid_gap": {"VASP_eV": 5.96, "dft_eV": 5.81, "difference_as_percent": -2.5}, "search_by_charge": {"+4": "It found no state more than 0.05 eV lower.", "+2": "It found no state more than 0.05 eV lower.", "0": "It found no state more than 0.05 eV lower."}}, "g0w0": {"method": "Our DFT code ran G₀W₀ from r²SCAN, without spin–orbit coupling, on the host's own cell, with a k-mesh of 3×3×3, and on the defect's closed shells, with the supercell's 80 sites and one k-point. A closed shell's quasiparticle gives the level with the atoms held, and our own code corrects that for the cell's size, taking its charge as a point. VASP's energy of the relaxation that follows is added where an electron leaves, and subtracted where one arrives. A level that takes several electrons at once is the mean of its steps. These levels weren't converged in the cell's size or checked against measurements, and a d or f level can depend strongly on the functional from which G₀W₀ starts.", "host's_gap_eV": 5.3, "levels": {"(+4/+2)": {"r²SCAN's_level_as_percent_of_HSE06's_gap": 40, "no_value_in_G₀W₀": "A run gave no result."}, "(+2/0)": {"r²SCAN's_level_as_percent_of_HSE06's_gap": 49, "G₀W₀'s_level_above_its_valence_band_eV": 2.42, "as_percent_of_its_gap": 46, "steps": [{"from_charge": 2, "to_charge": 1, "G₀W₀'s_level_with_the_atoms_held_eV": 3.71, "r²SCAN's_relaxation_energy_eV": 1.12, "change_in_a_larger_supercell_eV": -0.03}, {"from_charge": 0, "to_charge": 1, "G₀W₀'s_level_with_the_atoms_held_eV": 1.28, "r²SCAN's_relaxation_energy_eV": 1.08, "change_in_a_larger_supercell_eV": -0.08}]}}}}, "HSE06": {"method": {"name": "HSE06 supercell at one k-point, with the atoms relaxed from where r²SCAN left them after a search in PBEsol, and corrected for its size, with r²SCAN's changes of energy in a larger supercell of 190 atoms", "program": "Our DFT code, after the semilocal runs in VASP 6.6.1, with our own scripts for the search, the relaxations and the size correction", "known_error": "As it's run here, against 33 measured levels of 4d and 5d metals on a site (21 in Si or Ge), this method was 0.12 eV off on average, or 10% of the gap (32% at worst), and mostly too high, where guessing mid-gap is 26% off. Any that it didn't find in the gap (6) count as at its edge. That passed our mark. The tests of the method as it's run here weren't blind: the calculation, and our rules for which values count, were refined after results on those cases had been seen, though nothing was fitted to them."}, "values": {"host_band_gap_eV": 5.13, "stable_charges": [4, 2, 0], "further_charges_may_be_stable": true, "transition_levels": [{"charges": "+4/+2", "above_valence_band_eV": 1.9, "below_conduction_band_eV": 3.23}, {"charges": "+2/0", "above_valence_band_eV": 2.43, "below_conduction_band_eV": 2.7}]}}, "DD-RSH-CAM": {"method": {"name": "DD-RSH-CAM supercell at one k-point, with the atoms relaxed from where r²SCAN left them after a search in PBEsol, and corrected for its size, with r²SCAN's changes of energy in a larger supercell of 190 atoms", "program": "Our DFT code, after the semilocal runs in VASP 6.6.1, with our own scripts for the search, the relaxations and the size correction", "known_error": "As it's run here, against 31 measured levels of 4d and 5d metals on a site (21 in Si or Ge), this method was 0.17 eV off on average, or 13% of the gap (32% at worst), and mostly too high, where guessing mid-gap is 25% off. Any that it didn't find in the gap (6) count as at its edge. That passed our mark. It gave no value for 2 more. The tests of the method as it's run here weren't blind: the calculation, and our rules for which values count, were refined after results on those cases had been seen, though nothing was fitted to them."}, "values": {"host_band_gap_eV": 6.19, "stable_charges": [4, 2, 0], "further_charges_may_be_stable": true, "transition_levels": [{"charges": "+4/+2", "above_valence_band_eV": 2.4, "below_conduction_band_eV": 3.79}, {"charges": "+2/0", "above_valence_band_eV": 2.96, "below_conduction_band_eV": 3.23}]}}}, "agreement": "The functionals r²SCAN, HSE06 and DD-RSH-CAM agree that this defect can turn positive (a donor level), and that it is stable at a charge of +4, +2 and 0. A level counts here however deep it is, and needn't dope the crystal. Further charges may be stable in each. Of the levels that can be compared, (+4/+2) differs most: r²SCAN, HSE06 and DD-RSH-CAM put it 40%, 37% and 39% of the way up their gaps, and differ by 3% of the gap. These results aren't independent: the hybrids start from r²SCAN's structures and spins, or from each other's, and try no other charge, and r²SCAN takes HSE06's band edges.", "formation_energy_from_the_elements_in_mid_gap": {"about": "The guest comes from its element at 0 K, and any atom that it replaces returns to its own, so no compound limits their chemical potentials. The Fermi level is in the middle of HSE06's gap, and each method has its own lowest charge there. The elements have r²SCAN's structures and magnetic orders in each method, but for weak moments and moves worth under 0.05 eV, and any change that r²SCAN found in a larger supercell is added in each. Unless it's noted otherwise, the r²SCAN and rev-vdW-DF2 values are VASP's, shifted by our DFT code's difference from it on single points in r²SCAN. The HSE06 value comes from the same code and supercells as its levels, with no dispersion forces. The rev-vdW-DF2 value comes from single points in VASP on r²SCAN's structures and spins, at each charge within 0.5 eV of the lowest in r²SCAN. HSE06's and rev-vdW-DF2's formation energies haven't been checked against measurements.", "r²SCAN": {"program": "VASP, shifted towards our DFT code", "charge": 0, "energy_eV": 5.81}, "HSE06": {"program": "our DFT code", "charge": 0, "energy_eV": 5.78, "by_charge_with_fermi_level_at_valence_band_top_eV": {"+4": -2.86, "+2": 0.93, "0": 5.78}}, "rev-vdW-DF2": {"program": "VASP, shifted towards our DFT code", "charge": 0, "energy_eV": 5.69}, "agreement": {"on_the_sign": "they agree", "spread_eV": 0.12, "spread_as_percent_of_the_mean_size": 2}}, "explaining_quantities": {"about": "These are for the first supercell, and the charges that came out stable, except those whose energy is only an estimate. Each functional relaxes from the last one's structure, and stops once it's predicted to gain under 8 meV more (16 in r²SCAN, after its first step), so distances may be a few hundredths of an Å off its own minimum, or still the last one's. One k-point can split bonds that should be equal, by as much as 6% for a soft centre in a narrow gap, and so a splitting of that size doesn't show a real distortion. A guest's move off its site may be false too. Orbitals are Kohn–Sham ones at the supercell's one k-point, which misses the band edges, and count from that functional's own valence-band top with no correction for the cell's charge, so they aren't transition levels. The nearest atoms needn't all be bonded.", "host_band_edges_on_r²SCAN's_structure_with_the_mean_potentials_aligned": {"r²SCAN": {"valence_band_top_eV": 0.0, "conduction_band_bottom_eV": 3.94}, "HSE06": {"valence_band_top_eV": -0.71, "conduction_band_bottom_eV": 4.32}}, "host_static_permittivity_in_r²SCAN_principal_values": [24.3, 39.6, 39.6], "r²SCAN": {"moments_and_shares": "within VASP's atomic spheres", "nearest_atoms_of_the_replaced_atom_Å": {"O": [2.03, 2.03, 2.03, 2.23, 2.23, 2.23]}, "by_charge": {"+4": {"nearest_atoms_Å": {"O": [2.0, 2.0, 2.0, 2.02, 2.02, 2.02]}, "guest_off_its_site_Å": 0.2, "largest_move_of_a_host_atom_Å": 0.22, "the_cell's_moment_μB": 0, "highest_filled_orbital": {"eV": -0.07, "percent_on_the_guest": 1}, "lowest_empty_orbital": {"eV": 2.09, "percent_on_the_guest": 40}}, "+2": {"nearest_atoms_Å": {"O": [2.02, 2.02, 2.04, 2.05, 2.43, 2.54]}, "guest_off_its_site_Å": 0.08, "largest_move_of_a_host_atom_Å": 0.39, "the_cell's_moment_μB": 0, "highest_filled_orbital": {"eV": 1.02, "percent_on_the_guest": 41}, "lowest_empty_orbital": {"eV": 2.57, "percent_on_the_guest": 43}}, "0": {"nearest_atoms_Å": {"O": [2.13, 2.15, 2.18, 2.88, 2.89, 2.9]}, "guest_off_its_site_Å": 0.79, "largest_move_of_a_host_atom_Å": 0.3, "the_cell's_moment_μB": 0, "highest_filled_orbital": {"eV": 1.3, "percent_on_the_guest": 57}, "lowest_empty_orbital": {"eV": 3.85, "percent_on_the_guest": 1}}}}, "HSE06": {"moments_and_shares": "Hirshfeld's and Voronoi's, in our DFT code", "nearest_atoms_of_the_replaced_atom_Å": {"O": [2.06, 2.06, 2.06, 2.24, 2.25, 2.25]}, "by_charge": {"+4": {"nearest_atoms_Å": {"O": [1.97, 1.97, 1.97, 2.01, 2.01, 2.01]}, "guest_off_its_site_Å": 0.25, "largest_move_of_a_host_atom_Å": 0.22, "the_cell's_moment_μB": 0, "highest_filled_orbital": {"eV": -0.06, "percent_on_the_guest": 0}, "lowest_empty_orbital": {"eV": 3.48, "percent_on_the_guest": 34}}, "+2": {"nearest_atoms_Å": {"O": [2.01, 2.02, 2.02, 2.03, 2.49, 2.51]}, "guest_off_its_site_Å": 0.14, "largest_move_of_a_host_atom_Å": 0.38, "the_cell's_moment_μB": 0, "highest_filled_orbital": {"eV": 0.91, "percent_on_the_guest": 32}, "lowest_empty_orbital": {"eV": 3.87, "percent_on_the_guest": 38}}, "0": {"nearest_atoms_Å": {"O": [2.16, 2.17, 2.19, 2.88, 2.88, 2.89]}, "guest_off_its_site_Å": 0.71, "largest_move_of_a_host_atom_Å": 0.26, "the_cell's_moment_μB": 0, "highest_filled_orbital": {"eV": 1.43, "percent_on_the_guest": 52}, "lowest_empty_orbital": {"eV": 5.15, "percent_on_the_guest": 0}}}}, "DD-RSH-CAM": {"moments_and_shares": "Hirshfeld's and Voronoi's, in our DFT code", "nearest_atoms_of_the_replaced_atom_Å": {"O": [2.08, 2.08, 2.08, 2.25, 2.26, 2.26]}, "by_charge": {"+4": {"nearest_atoms_Å": {"O": [1.95, 1.95, 1.95, 2.0, 2.0, 2.0]}, "guest_off_its_site_Å": 0.26, "largest_move_of_a_host_atom_Å": 0.21, "the_cell's_moment_μB": 0, "highest_filled_orbital": {"eV": -0.06, "percent_on_the_guest": 0}, "lowest_empty_orbital": {"eV": 4.68, "percent_on_the_guest": 33}}, "+2": {"nearest_atoms_Å": {"O": [1.99, 2.0, 2.01, 2.03, 2.49, 2.51]}, "guest_off_its_site_Å": 0.16, "largest_move_of_a_host_atom_Å": 0.37, "the_cell's_moment_μB": 0, "highest_filled_orbital": {"eV": 0.91, "percent_on_the_guest": 30}, "lowest_empty_orbital": {"eV": 5.08, "percent_on_the_guest": 36}}, "0": {"nearest_atoms_Å": {"O": [2.2, 2.2, 2.21, 2.84, 2.85, 2.84]}, "guest_off_its_site_Å": 0.64, "largest_move_of_a_host_atom_Å": 0.26, "the_cell's_moment_μB": 0, "highest_filled_orbital": {"eV": 1.3, "percent_on_the_guest": 51}, "lowest_empty_orbital": {"eV": 6.19, "percent_on_the_guest": 0}}}}}, "structure": {"host": {"relaxed_in": "r²SCAN", "relaxed_by": "our DFT code", "cell": {"a": 5.138, "c": 13.884}, "sites": [["Li", "6a", 0, 0, 0], ["Nb", "6a", 0, 0, 0.2181], ["O", "18b", 0.0448, 0.3435, 0.2812]], "starting_structure": "a measured one from the Crystallography Open Database"}, "defect_in_r²SCAN": {"supercell_vectors_Å": [[-5.138, -8.899, 0.0], [-10.275, 0.0, 0.0], [-5.138, -2.966, -9.256]], "the_16_nearest_atoms_from_the_guest_by_charge_Å": {"+4": [["O", 0.86, 1.26, 1.28], ["O", 0.67, -1.38, 1.29], ["O", -1.53, 0.11, 1.29], ["O", 1.79, 0.04, -0.94], ["O", -0.93, 1.53, -0.94], ["O", -0.86, -1.57, -0.94], ["Nb", 0.0, 0.0, 2.96], ["Nb", -2.7, 1.65, 0.43], ["Nb", -0.07, -3.17, 0.43], ["Nb", 2.78, 1.53, 0.43], ["O", 1.54, -2.84, -0.94], ["O", 1.68, 2.76, -0.93], ["O", -3.24, 0.08, -0.95], ["Nb", -2.69, -1.45, -1.89], ["Nb", 2.6, -1.6, -1.89], ["Nb", 0.09, 3.06, -1.89]], "+2": [["O", -0.85, -1.61, -0.87], ["O", -0.96, 1.56, -0.85], ["O", 0.87, 1.27, 1.35], ["O", 0.66, -1.36, 1.38], ["O", 2.24, 0.11, -0.94], ["O", -1.78, 0.22, 1.8], ["Nb", 0.01, 0.0, 3.02], ["Nb", -2.63, 1.51, 0.71], ["Nb", 0.0, -3.12, 0.55], ["Nb", 2.76, 1.52, 0.55], ["O", -3.2, 0.06, -0.76], ["O", 1.62, -2.8, -0.8], ["O", 1.72, 2.79, -0.82], ["Nb", -2.65, -1.46, -1.75], ["Nb", 0.1, 3.03, -1.74], ["O", -1.64, -0.17, -3.13]], "0": [["O", -0.94, -1.91, -0.01], ["O", -1.1, 1.85, 0.0], ["O", 2.17, 0.14, -0.01], ["O", -1.68, -0.15, -2.33], ["O", 1.05, -1.37, -2.31], ["O", -1.59, 0.17, 2.42], ["O", 0.75, 1.61, -2.3], ["O", 0.74, -1.46, 2.42], ["O", 0.97, 1.36, 2.41], ["Nb", -2.61, -1.45, -0.88], ["Nb", 0.05, 0.03, -3.12], ["Nb", 2.66, -1.52, -0.87], ["Nb", 0.09, 3.09, -0.88], ["O", -3.21, 0.09, 0.06], ["O", 1.63, -2.82, 0.06], ["O", 1.71, 2.83, 0.07]]}}}, "notes": {"on all the methods": ["Charges from +4 to 0 were calculated, in a supercell of 80 atoms whose images lie 10.3 Å apart. There, at one mean-value k-point, away from Γ, VASP relaxed 70 defect structures with PBEsol, and then, with r²SCAN, the best at each charge that the defect held. A relaxation stops, often at its first step in the second functional, once it is predicted to gain under 4 meV more in the first or 8 meV in the second (16 after its first step), and that gain is counted. One that runs out of steps may have up to 50 meV left. The size correction (after Kumagai and Oba) uses a static permittivity of 24 to 40 by axis. Of the structures in PBEsol, 36 began from random distortions, at charges of +4, +3, +2, +1 and 0. Where PBEsol left other forms near the best there, the lowest few were relaxed in r²SCAN too. Last, eight in PBEsol began from the best structure of a nearby charge. That stage found no clearly lower state that is counted. Since the first supercell's size can decide between close structures, one more of them, at a charge of 0, was relaxed in r²SCAN in a larger one too. No clearly lower state came of that.", "No charge more positive than +4 was calculated, though it may reach one, so a level may be missing, and the formation energy too high.", "Only the nearest neighbours are listed, so longer bonds may be left out.", "Every value leaves out spin–orbit coupling, which in r²SCAN narrows the host's gap by 0.04 eV (1%). It is strong in the 5d shell of Au, so any level or spin that involves that shell is less sure.", "The host was relaxed with its symmetry kept. On a coarser k-mesh that both codes took, VASP's gap with the supercell's PAW files differs from our DFT code's in HSE06 by −0.108 eV (−2.2%), and in DD-RSH-CAM by −0.125 eV (−2.1%). The conduction-band bottom is set by our DFT code's gap, so depths below it from VASP's cells would change by as much against VASP's own.", "DD-RSH-CAM's share of exact exchange comes from the electronic permittivity in r²SCAN, and wasn't made self-consistent. Fitted to the screening in the random-phase approximation on r²SCAN's bands, its inverse range is 1.40 Å⁻¹.", "The search can still miss a lower structure. In 91 settled defects of a random sample, twelve further random starting structures at each charge that they held lowered the least energy at some Fermi level by over 0.1 eV in 11, in r²SCAN's first supercell. The median of those falls was 0.4 eV (17% of the gap), and the largest 1.9 eV. Counting unstable charges too, 27 of 424 states fell by over 0.1 eV. This record's values include no such further random structures.", "To scale any error here, 0.1 eV is 2% of this crystal's gap in HSE06. The tests and other runs of ours that the methods' notes cite mostly used earlier builds of the programs."], "on r²SCAN": ["Aligned by the mean electrostatic potential, HSE06's valence-band top lies 0.71 eV below r²SCAN's, and its conduction-band bottom 0.38 eV above r²SCAN's, whose gap is 3.94 eV with the supercell's settings. Unless it is said below, a deep level stays put while those edges move, so its depth changes by that edge's shift.", "With r²SCAN, VASP also relaxed the states that are stable or nearly so in a larger supercell, of 190 atoms whose images lie 13.7 Å apart, and corrected them likewise. That changed their energies by −0.03 eV at +4, 0.00 eV at +3, +0.04 eV at +2, +0.01 eV at +1 and −0.07 eV at 0. The results include those changes, while the structures and the relaxation that follows a capture are the first cell's. Any other charge takes the change of the nearest one that was repeated. Counting from the valence-band top, the first cell alone gave (+4/+2) at 1.97 eV; (+2/0) at 2.51 eV.", "The level (+4/+2) takes more than one electron at once, but there the charge +3 lies 0.01 eV higher, so near that a negative U isn't shown. The level (+2/0) takes more than one electron at once (negative U), and there the charge +1 lies 0.15 eV higher.", "At a charge of +2, it has 5 O at 2.02 to 2.43 Å, where Li had 6 O at 2.05 to 2.24 Å (of which 1 O is now 2.54 Å away). At a charge of +4, it has 6 O at 2.01 Å, where Li had 6 O at 2.05 to 2.24 Å. At a charge of 0, it has 3 O at 2.13 to 2.18 Å, where Li had 6 O at 2.05 to 2.24 Å (of which 3 O are now 2.90 to 2.94 Å away), and lies 0.8 Å off the site.", "At a charge of +1 the defect can capture a hole from the valence-band top, which frees 2.61 eV. The atoms then move, by 2.7 amu^½ Å in mass-weighted distance, and give 1.19 eV to phonons, so the emission peaks at 1.42 eV. Of that relaxation, 0.35 eV is the correction for the cell's size, mostly for the ions' polarisation beyond it. The motion and its forces are only those within the cell. By the forces that set off that motion, the phonons' mean energy is 52 meV, and so the Huang–Rhys factor is 23. That makes the band 0.59 eV wide at half its height in the cold, and 0.67 eV at 300 K. The two states' parabolas cross 0.42 eV up, which is the classical barrier to capture without light. Any error in HSE06's gap passes into these energies. This capture is at the level (+2/+1), 2.61 eV above the valence-band top and 2.42 eV below the conduction-band bottom. That isn't among the levels above, since the state at a charge of +1 misses being stable by 0.15 eV where it comes nearest. In that state, with one unpaired electron and 51% of the atoms' spin on one Au, it has 6 O at 2.12 to 2.56 Å, where Li had 6 O at 2.05 to 2.24 Å. Stiff modes rule the phonons' mean energy, so the Huang–Rhys factor is a lower bound. This isn't the light of a transition within Au's own d or f shells, which wasn't calculated. The hole is taken from its band's edge, though by this method it first traps itself in this crystal, by 0.74 eV, which would lower the zero-phonon line by as much. In our tests of an earlier version of this method in GaN, emission peaks were 0.15 to 0.9 eV too low, or 4 to 26% of its gap.", "Where Au has a partly filled d or f shell, its levels are less sure, since r²SCAN misplaces such a shell. No run was made at a negative charge, since the search stops where PBEsol shows no level of the defect's own for more electrons, so such a state isn't ruled out.", "O₂ is taken as no richer than at 1000 K and 1 bar, and all else is at 0 K. With the Fermi level less than 1.58 eV above the valence-band top its energy is below zero, so it would form until it had pushed the Fermi level back.", "The size correction reaches 1.6 eV in the first supercell, so the energy at a charge of +4 is less sure. In such a compound of Nb, HSE06's gap may be too wide as well as too narrow, and the levels' depths err with it. The edges' error also passes into the formation energies of charged states, and of those with a shallow or localised carrier.", "The chemical potentials rest on energies at 0 K in r²SCAN, by our DFT code, of the elements, the host and any competing phases, each relaxed within its symmetry and searched for lower magnetic states in small cells. Those phases were picked from lists of known and predicted crystals by earlier calculations and learned potentials' estimates, so one may have been missed. Unmeasured cells that seem to be only the host with a little of the guest weren't counted."], "on HSE06": ["Our DFT code then relaxed the perfect cell and six of the defect's structures in HSE06, on the same lattice. The perfect cell's atoms moved by up to 0.06 Å, which gained 0.96 eV, and the defect's structures were given the same moves beforehand. The valence-band top and the gap of 5.13 eV are HSE06's by our DFT code for the crystal's own cell, whose atoms were relaxed likewise, but on a k-mesh and with its symmetry kept. That widened the gap by 0.10 eV.", "At each structure's end our DFT code searched for a lower electronic state, with the net spin free. The atoms were held in that search, so it can miss a state that is lower only once they have moved. For the states that count it found none more than 0.03 eV lower.", "With r²SCAN, VASP also relaxed the states that are stable or nearly so in a larger supercell, of 190 atoms whose images lie 13.7 Å apart, and corrected them likewise. That changed their energies by −0.03 eV at +4, 0.00 eV at +3, +0.04 eV at +2, +0.01 eV at +1 and −0.07 eV at 0. HSE06 wasn't run in that cell, and its energies at those charges are given the same changes. Any other charge takes the change of the nearest one that was repeated.", "As the Fermi level rises through the gap, the defect's charge goes from +4 to +2, then 0. (+4/+2) lies 1.90 eV above the valence-band top and 3.23 eV below the conduction-band bottom. It takes more than one electron at once (negative U), and there the charge +3 lies 0.13 eV higher. (+2/0) lies 2.43 eV above the valence-band top and 2.70 eV below the conduction-band bottom. It takes more than one electron at once (negative U), and there the charge +1 lies 0.16 eV higher. No negative state was found to be stable in the gap.", "Counting from the valence-band top, the study from r²SCAN's energies, in HSE06's gap of 5.03 eV on r²SCAN's structure, has (+4/+2) at 2.00 eV; (+2/0) at 2.46 eV.", "At a charge of +2, it has 4 O at 2.02 Å, where Li had 6 O at 2.09 to 2.26 Å (of which 2 O are now 2.50 Å away). At a charge of +4, it has 6 O at 1.97 to 2.01 Å, where Li had 6 O at 2.09 to 2.26 Å. At a charge of 0, it has 3 O at 2.16 to 2.19 Å, where Li had 6 O at 2.09 to 2.26 Å (of which 3 O are now 2.89 Å away), and lies 0.7 Å off the site.", "The defect's own relaxation in HSE06 gained 0.17 eV at +4, 0.14 eV at +3, 0.12 eV at +2, 0.05 eV at +1 and 0.06 eV at 0.", "The following capture's numbers are only for information, and aren't settled, since one of its two states isn't counted as stable. At a charge of +1 the defect can capture a hole from the valence-band top, which frees 2.59 eV. The atoms then move, by 3.1 amu^½ Å in mass-weighted distance, and give 1.42 eV to phonons, so the emission peaks at 1.17 eV. Of that relaxation, 0.36 eV is the correction for the cell's size, mostly for the ions' polarisation beyond it. The motion and its forces are only those within the cell. By the forces that set off that motion, the phonons' mean energy is 54 meV, and so the Huang–Rhys factor is 27. That makes the band 0.65 eV wide at half its height in the cold, and 0.74 eV at 300 K. The two states' parabolas cross 0.24 eV up, which is the classical barrier to capture without light. Any error in HSE06's gap passes into these energies. This capture is at the level (+2/+1), 2.59 eV above the valence-band top and 2.54 eV below the conduction-band bottom. That isn't among the levels above, since the state at a charge of +1 misses being stable by 0.16 eV where it comes nearest. In that state, with one unpaired electron and 53% of the atoms' spin on one Au, it has 6 O at 2.12 to 2.53 Å, where Li had 6 O at 2.09 to 2.26 Å.", "Where Au has a partly filled d or f shell, its levels are less sure, since its starting structures and spins come from semilocal functionals, and a hybrid too can misplace such a shell. No run was made at a negative charge, since the search stops where PBEsol shows no level of the defect's own for more electrons, so such a state isn't ruled out.", "In such a compound of Nb, HSE06's gap may be too wide as well as too narrow, and the levels' depths err with it."], "on DD-RSH-CAM": ["Our DFT code then relaxed the perfect cell and six of the defect's structures in DD-RSH-CAM, on the same lattice. The perfect cell's atoms moved by up to 0.08 Å, which gained 1.75 eV, and the defect's structures were given the same moves beforehand. The valence-band top and the gap of 6.19 eV are DD-RSH-CAM's by our DFT code for the crystal's own cell, whose atoms were relaxed likewise, but on a k-mesh and with its symmetry kept. That widened the gap by 0.16 eV. DD-RSH-CAM's share of exact exchange falls from 100% at short range to 20% at long range, which is the inverse of the crystal's electronic permittivity, and is half way between at 0.3 Å. Where a band edge is made of d levels whose shell isn't full, DD-RSH-CAM's gap can be far too wide: by 1 to 3 eV in the monoxides from MnO to NiO (Liu et al., 2020, J. Phys.: Condens. Matter 32, 015502). In our tests it is 0.7 eV too wide in TiO₂, whose shell is empty, and in LiCoO₂, whose cobalt has no moment, it is 6.5 eV where HSE06 gives 4.2.", "At each structure's end our DFT code searched for a lower electronic state, with the net spin free. The atoms were held in that search, so it can miss a state that is lower only once they have moved. For the states that count it found none more than 0.03 eV lower.", "With r²SCAN, VASP also relaxed the states that are stable or nearly so in a larger supercell, of 190 atoms whose images lie 13.7 Å apart, and corrected them likewise. That changed their energies by −0.03 eV at +4, 0.00 eV at +3, +0.04 eV at +2, +0.01 eV at +1 and −0.07 eV at 0. DD-RSH-CAM wasn't run in that cell, and its energies at those charges are given the same changes. Any other charge takes the change of the nearest one that was repeated.", "As the Fermi level rises through the gap, the defect's charge goes from +4 to +2, then 0. (+4/+2) lies 2.40 eV above the valence-band top and 3.79 eV below the conduction-band bottom. It takes more than one electron at once, but there the charge +3 lies 0.08 eV higher, so near that a negative U isn't shown. (+2/0) lies 2.96 eV above the valence-band top and 3.23 eV below the conduction-band bottom. It takes more than one electron at once (negative U), and there the charge +1 lies 0.10 eV higher. No negative state was found to be stable in the gap.", "Counting from the valence-band top, the study from r²SCAN's energies, in HSE06's gap of 5.0 eV, has (+4/+2) at 2.00 eV; (+2/0) at 2.46 eV. That puts (+4/+2) 3.03 eV and (+2/0) 2.57 eV below HSE06's conduction-band bottom.", "At a charge of +2, it has 4 O at 1.99 to 2.03 Å, where Li had 6 O at 2.10 to 2.27 Å (of which 2 O are now 2.50 Å away). At a charge of +4, it has 6 O at 1.95 to 2.00 Å, where Li had 6 O at 2.10 to 2.27 Å, and lies 0.3 Å off the site. At a charge of 0, it has 3 O at 2.21 Å, where Li had 6 O at 2.10 to 2.27 Å (of which 3 O are now 2.84 Å away), and lies 0.6 Å off the site.", "The defect's own relaxation in DD-RSH-CAM gained 0.34 eV at +4, 0.27 eV at +3, 0.22 eV at +2, 0.09 eV at +1 and 0.12 eV at 0.", "The following capture's numbers are only for information, and aren't settled, since one of its two states isn't counted as stable. At a charge of +2 the defect can capture an electron from the conduction-band bottom, which frees 3.13 eV. The atoms then move, by 3.3 amu^½ Å in mass-weighted distance, and give 1.56 eV to phonons, so the emission peaks at 1.56 eV. Of that relaxation, 0.35 eV is the correction for the cell's size, mostly for the ions' polarisation beyond it. The motion and its forces are only those within the cell. By the forces that set off that motion, the phonons' mean energy is 70 meV, and so the Huang–Rhys factor is 22. That makes the band 0.78 eV wide at half its height in the cold, and 0.83 eV at 300 K. The two states' parabolas cross 0.39 eV up, which is the classical barrier to capture without light. Any error in DD-RSH-CAM's gap passes into these energies. This capture is at the level (+2/+1), 3.07 eV above the valence-band top and 3.13 eV below the conduction-band bottom. That isn't among the levels above, since the state at a charge of +1 misses being stable by 0.10 eV where it comes nearest. In that state, with one unpaired electron and 52% of the atoms' spin on one Au, it has 6 O at 2.14 to 2.53 Å, where Li had 6 O at 2.10 to 2.27 Å.", "Where Au has a partly filled d or f shell, its levels are less sure, since its starting structures and spins come from semilocal functionals, and a hybrid too can misplace such a shell. No run was made at a negative charge, since the search stops where PBEsol shows no level of the defect's own for more electrons, so such a state isn't ruled out."]}, "run_times": ["HSE06 single point, with a search for lower states, in our DFT code, 2 runs (80 atoms): 359 to 537 s each on 8 vCPUs (AMD EPYC, Intel Xeon).", "HSE06 relaxation, with a search for lower states, in our DFT code, 7 runs (80 atoms): 281 to 1,582 s each on 8 vCPUs (AMD EPYC, Intel Xeon).", "HSE06 band edges of the host in our DFT code (10 atoms): 14 s on 16 vCPUs (AMD EPYC).", "HSE06 relaxation of the host's own cell in our DFT code (10 atoms): 31 s on 8 vCPUs (AMD EPYC).", "HSE06 band edges of the host in our DFT code (10 atoms): 104 s on 8 vCPUs (Intel Xeon).", "DD-RSH-CAM single point, with a search for lower states, in our DFT code, 2 runs (80 atoms): 384 to 550 s each on 8 vCPUs (AMD EPYC).", "DD-RSH-CAM relaxation, with a search for lower states, in our DFT code, 7 runs (80 atoms): 386 to 4,585 s each on 8 vCPUs (AMD EPYC, Intel Xeon).", "DD-RSH-CAM band edges of the host in our DFT code (10 atoms): 30 s on 16 vCPUs (AMD EPYC).", "DD-RSH-CAM relaxation of the host's own cell in our DFT code (10 atoms): 57 s on 8 vCPUs (AMD EPYC).", "DD-RSH-CAM band edges of the host in our DFT code (10 atoms): 84 s on 8 vCPUs (Intel Xeon).", "HSE06 single point of a reference in our DFT code, 2 runs (1 atoms): 10 to 15 s each on 8 vCPUs (AMD EPYC).", "r²SCAN single point, with a search for lower states, in our DFT code, 4 runs (80 atoms): 29 to 130 s each on 8 vCPUs (AMD EPYC, Intel Xeon).", "r²SCAN single point of a reference in our DFT code, 2 runs (1 atoms): 3 to 7 s each on 8 vCPUs (AMD EPYC, Intel Xeon).", "G₀W₀ of the host in our DFT code (10 atoms): 11 s on 16 vCPUs (AMD EPYC).", "G₀W₀ of a doped supercell in our DFT code, 3 runs (80 atoms): 40 to 51 s each on 16 vCPUs (AMD EPYC)."]}